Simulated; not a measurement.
{"formula": "Nb2P4O15", "space_group": "P2_1", "property": "point defect", "of": {"defect": "C on O's site", "site": ["O", "2a", 0.4818, 0.7692, 0.7213]}, "method": {"name": "DD-RSH-CAM supercell at one k-point, with the atoms held where r²SCAN left them after a search in PBEsol, and corrected for its size", "program": "VASP 6.6.1, with our DFT code for the band gap and the permittivities, and pydefect 0.10.1 for the correction", "known_error": "Four deep acceptors' levels were 0.4 to 1.2 eV deeper than measured."}, "notes": ["Charges from +2 to −2 were calculated, in a supercell of 84 atoms whose images lie 10.7 Å apart. There, at one mean-value k-point, away from Γ, VASP relaxed 17 defect structures with PBEsol, and then, with r²SCAN, the best at each charge that the defect held. A relaxation stops, often at its first step in the second functional, once it is predicted to gain under 4 meV more in the first or 8 meV in the second, and that gain is counted. One that runs out of steps may have up to 50 meV left. The size correction (after Kumagai and Oba) uses a static permittivity of 6.6 to 8.3 by axis. Of three sites it is on the one that is lowest at a charge of −2, by 0.80 and 2.40 eV in PBEsol. Its other charges were started only there, and on another site its levels may differ. Of the 30 sites that O has, only three were calculated.", "Only the nearest neighbours are listed, so longer bonds may be left out.", "The remaining notes are on the crystal's structure and ground state.", "In a wide-gap oxide of Ti, V, Nb, Ta, Mo or W, the gap in r²SCAN is typically 0 to 15% below the measured edge of absorption, by our tests."], "caution": "Some of these results are doubtful; see the notes after them.", "values": {"host_band_gap_eV": 7.9, "stable_charges": null, "transition_levels": [{"charges": "+2/+1", "above_valence_band_eV": 3.81, "below_conduction_band_eV": 4.09}, {"charges": "+1/0", "above_valence_band_eV": 5.21, "below_conduction_band_eV": 2.69}, {"charges": "0/-1", "above_valence_band_eV": null, "below_conduction_band_eV": null}]}, "structure": {"cell": {"a": 8.435, "b": 6.649, "c": 10.951, "beta": 105.79}, "sites": [["Nb", "2a", 0.1961, 0, 0.4017], ["Nb", "2a", 0.2158, 0.9766, 0.8975], ["P", "2a", 0.1732, 0.6731, 0.1432], ["P", "2a", 0.1901, 0.2971, 0.6577], ["P", "2a", 0.413, 0.6149, 0.6113], ["P", "2a", 0.4163, 0.3512, 0.1456], ["O", "2a", 0.0153, 0.5566, 0.094], ["O", "2a", 0.0355, 0.4152, 0.5983], ["O", "2a", 0.1606, 0.2149, 0.3159], ["O", "2a", 0.1707, 0.809, 0.7769], ["O", "2a", 0.1735, 0.809, 0.2534], ["O", "2a", 0.1993, 0.2271, 0.7909], ["O", "2a", 0.2193, 0.1273, 0.5739], ["O", "2a", 0.2218, 0.7826, 0.0376], ["O", "2a", 0.2815, 0.7108, 0.5113], ["O", "2a", 0.3089, 0.1986, 0.0661], ["O", "2a", 0.319, 0.5193, 0.1975], ["O", "2a", 0.3451, 0.4425, 0.6823], ["O", "2a", 0.4463, 0.0215, 0.4294], ["O", "2a", 0.464, 0.957, 0.9143], ["O", "2a", 0.4818, 0.7692, 0.7213]], "relaxed_in": "r²SCAN", "starting_structure": "a calculated one from the Materials Project"}, "ground_state": {"method": "r²SCAN", "program": "our DFT code", "energy_above_hull_meV_per_atom": 15, "magnetic_order": "none"}, "notes_on_the_results": {"notes": ["VASP then ran DD-RSH-CAM on five of the defect's structures and on the perfect cell, with the atoms held. Those are the states that were stable in r²SCAN or might become so, and the hybrid hasn't tested any other charge. The valence-band top is the perfect cell's highest level, moved by r²SCAN's step from its k-point to the true top, and the gap of 7.9 eV is DD-RSH-CAM's by our DFT code. DD-RSH-CAM's share of exact exchange falls from 100% at short range to 35% at long range, which is the inverse of the crystal's electronic permittivity, and is half way between at 0.4 Å. Where a band edge is made of d levels whose shell isn't full, DD-RSH-CAM's gap can be far too wide: by 1 to 3 eV in the monoxides from MnO to NiO (Liu et al., 2020, J. Phys.: Condens. Matter 32, 015502). In our tests it is 0.7 eV too wide in TiO₂, whose shell is empty, and in LiCoO₂, whose cobalt has no moment, it is 6.5 eV where HSE06 gives 4.2.", "The study in r²SCAN has these doubts. At a charge of −1, but for the move of the conduction-band bottom to HSE06's, electrons are bound hardly more deeply than in the perfect crystal, if at all, and may lie on the host. So that charge isn't counted. Whether a charge more negative than 0 is stable isn't known, since that turns on an energy that this method can't give. The hybrid ran only on its structures, so a level beside a charge of −1 isn't settled here either.", "As the Fermi level rises through the gap, the defect's charge seems to go from +2 to +1, then 0, then −1. (+2/+1) lies 3.81 eV above the valence-band top and 4.09 eV below the conduction-band bottom. (+1/0) lies 5.21 eV above the valence-band top and 2.69 eV below the conduction-band bottom. (0/−1) isn't settled, and came out 5.82 eV above the valence-band top and 2.07 eV below the conduction-band bottom.", "Counting from the valence-band top, the study from r²SCAN's energies, in HSE06's gap of 5.3 eV, has (+2/+1) at 2.35 eV; (+1/0) at 3.58 eV; (0/−1) at 4.88 eV. That puts (+2/+1) 2.99 eV, (+1/0) 1.76 eV and (0/−1) 0.46 eV below HSE06's conduction-band bottom. Not all of that study's levels are settled.", "At a charge of −1, with one unpaired electron and 86% of the atoms' spin on one Nb, it has 1 O at 1.39 Å and 2 P at 1.71 Å, where O had 2 P at 1.57 Å, and lies 0.8 Å off the site, and one O atom has moved 0.8 Å towards the defect's site. At a charge of 0, it has 1 O at 1.38 Å and 2 P at 1.72 Å, where O had 2 P at 1.57 Å, and lies 0.8 Å off the site, and 2 O atoms have moved 0.6 to 0.8 Å towards the defect's site. At a charge of +1, with one unpaired electron and 58% of the atoms' spin on one C, it has 1 O at 1.33 Å, where O had 2 P at 1.57 Å (of which 2 P are now 1.79 Å away), and lies 0.9 Å off the site, and 2 O atoms have moved 0.6 to 0.8 Å towards the defect's site. At a charge of +2, it has 1 O at 1.25 Å, where O had 2 P at 1.57 Å (of which 2 P are now 1.86 Å away), and lies 0.9 Å off the site, and one O atom has moved 0.8 Å towards the defect's site.", "At a charge of +2, DD-RSH-CAM leaves a force of 3.4 eV/Å, net of any in the perfect cell, on an atom, so that state might gain up to some tenths of an eV by relaxing.", "The remaining notes are on the crystal's structure and ground state.", "The crystal's relaxation began in space group P1 with 42 atoms in the primitive cell, and ended within 0.03 Å of the higher symmetry of space group P2_1."]}, "run_times": {"this_property": ["Our DFT code, r²SCAN DFPT permittivity and Born charges with their ground state (42 atoms, 18 k-points, further k-points of its own for the field's response): 54 s on 16 vCPUs (AMD EPYC).", "Our DFT code, RPA@r²SCAN dielectric matrix at one q-point with its ground state (42 atoms, 2 k-points, 2,465 empty bands, 100 eV screening cutoff): 2.1 min on 16 vCPUs (Intel Xeon).", "Our DFT code, DD-RSH-CAM single point (42 atoms, 12 k-points): 6.5 min on 16 vCPUs (Intel Xeon).", "Our DFT code, DD-RSH-CAM's screened stand-in single point with band energies (42 atoms, 12 k-points, bands at 1 k-point): 6.6 min on 16 vCPUs (Intel Xeon).", "Our DFT code, r²SCAN single point, 2 runs (42 atoms): 22 s (18 k-points) and 73 s (72 k-points) on 16 vCPUs (Intel Xeon).", "Our DFT code, HSE06 single point with band energies (42 atoms, 12 k-points, bands at 1 k-point): 7.6 min on 16 vCPUs (Intel Xeon).", "Our DFT code, r²SCAN single point with band energies (42 atoms, 45 k-points, bands at 4 k-points): 46 s on 16 vCPUs (Intel Xeon).", "Our DFT code, r²SCAN DFPT Γ-point phonons, permittivity and Born charges with their ground state (42 atoms, 18 k-points, further k-points of its own for the field's response): 4.5 min on 16 vCPUs (AMD EPYC).", "pydefect, finite-size charge corrections, 22 runs: 1 to 4 s each on 4 vCPUs, summing to 47 s.", "Its runs, timed or not, include those on the perfect crystal, and the semilocal search for the defect's structures."]}}